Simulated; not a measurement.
{"fragment": "Ni(CH2CHCH2)2", "formula": "NiC6H10", "covered_by": "I*, 5 in the cell, or 4.8 a nm²", "face": "δ-Ni₂Si(100)", "about": "Part of a network of reactions for the thermal atomic layer deposition of Ni2Si on itself. The slab was cut from the crystal at rev-vdW-DF2's lattice (a = 5.016, b = 3.715, c = 7.040 Å), and is 6.9 Å thick, with its lowest 44% of atoms held and Ni outermost. In rev-vdW-DF2 it had the lowest surface energy, by only 1 to 3%, of 57 endings of 9 low-index faces that aren't polar, each in its smallest cell, at chemical potentials midway between those of the film's equilibria with its two neighbouring solids. In rev-vdW-DF2's tests of this slab with Cl, CO and an adatom, a finer k-mesh than the energies' moved an energy of adsorption by up to 0.007 eV (0.5%), a wider cell (where the site was the same) by 0.009 eV (0.7%), and more held layers by 0.07 eV (5.0%), where the percentages are of those energies' mean size. The film is taken to be this form of the crystal, though it may grow in another, or be amorphous.", "method": "Plane-wave PAW DFT in our DFT code. rev-vdW-DF2 made the structures and vibrations, from starts that learned potentials proposed, and r²SCAN+rVV10, optB88-vdW and RPBE are single points on those structures. optB88-vdW is close kin to rev-vdW-DF2, so their agreement shows little. RPBE has no dispersion, so it binds large fragments too weakly, to the slab and to each other. A star marks what is adsorbed. Energies are electronic, with no zero-point energy unless they say so. PET-MAD ran with D3 dispersion. The slab is Ni48Si24, with its lowest 32 atoms held, in a cell of 1.05 nm² by 27.5 Å, with a dipole correction. Its k-mesh is 2×2 shifted for structures and 3×3 for energies, which are extrapolated from a Gaussian smearing of 0.2 eV. Each energy had a search for lower electronic states. rev-vdW-DF2's also tested for a magnet, and the other methods have spin only where it found one. In a bond or a structure the slab's atoms are marked (s) and the layer's (l), and z is from the slab's highest atom under the layer alone. Atoms count as bonded within 1.22 times the sum of their covalent radii plus 0.1 Å, and hollows of different stacking aren't told apart. Wavenumbers are with the slab held still, so by the reduced mass the stretch of a bond to one of its atoms is too low, by up to about half where that atom is much the lighter. The layer is held still too, so the stretch of a heavy atom's bond to one of its light atoms can be several times too low. The layer's copies are spectators, and whatever the equation names is added to them. Every structure has that same count, which stay whole on the slab but are arranged anew, and its energy is taken against the layer alone, as its own search arranged it, which needn't be the lowest way. What is added can squeeze the spectators into the rest of a small cell, which can cost more than on a wide face at this coverage. Only a metal atom that is added, bare or in a complex, may bond to spectators, and not if one of its ligands is their like. Any other bond to one counts as another species, and so as another step. Whether such a layer would form, or last at a process's temperature, isn't tested here.", "the_layer_alone_in_rev-vdW-DF2": {"copies_by_their_bonds": {"I to 2 Ni": 3, "I to 1 Ni and 1 Si": 2}}, "known_errors": ["Against 9 binding energies of H, O and small molecules on Ru, Rh and Ir, derived from measurements, the mean absolute error was 0.33 eV (29% of the mean size) in rev-vdW-DF2, 0.49 (43%) in r²SCAN+rVV10, 0.33 (29%) in optB88-vdW and 0.29 (25%) in RPBE. In rev-vdW-DF2, all of them were too strong. RPBE's error is mostly that of NH₃ and two alkanes, which it binds too weakly or not at all. In rev-vdW-DF2, 7 differences between them of over 0.2 eV (0.61 on average) were 25% off, and 100% had the right sign. So rev-vdW-DF2 missed our pass mark (0.2 eV and 25%, with differences under 50% off and 85% right in sign). Trends between faces are barely tested. No measured case had a halogen, a precursor or a large ligand, or was on Mo or a compound.", "In all 26 whole reactions that were checked against tabulated enthalpies (of metal halides, carbonyls and RuO₄), all four methods put the way from the gaseous precursor to the film too far uphill, by a mean 1.6 to 1.9 eV a molecule (47% to 57% of the mean size). Their spread doesn't show this error, and how it's shared among the steps is unknown.", "That check is of clean faces. Among spectators only two values were checked, water's binding among O on Ru and CO's barrier to burning among O on Rh (with 0.44 of a layer, against the measured 0.5), and the mean absolute error was 0.18 eV (20% of the mean size) in rev-vdW-DF2, 0.33 (37%) in r²SCAN+rVV10, 0.18 (21%) in optB88-vdW and 0.27 (30%) in RPBE. These are too few for a pass.", "A lower arrangement may exist. A fragment that is no step's reactant has seldom had such a start.", "Of 161 random states and tops on covered faces, a search twice as long from another seed found one lower by over 0.1 eV for 29 (18%), by 1.12 eV at most, and only a higher one for 25. It found one for 1 of the 2 that had none.", "In 14 random cases with no spin in the narrower cells, VASP's r²SCAN+rVV10 gave the saddles' heights over their two ends within 0.008 eV of this program's on average (1.0% of their mean size), and 0.04 eV at worst."], "search": "The learned potential PET-MAD relaxed 56 starts, and then 48 changes to the lowest. The starts brought the free molecule down onto the layer or into a hole in it, or took its poses from the clean face, so a lower form may lie behind a barrier. One more had DFT's state on the clean face, held while the spectators settled. Some were set aside, as two spectators came within bonding distance (2 starts). Another learned potential relaxed the lowest again. DFT relaxed 7 of the proposed structures.", "reaction": "Ni(CH2CHCH2)2(g) → Ni(CH2CHCH2)2*", "its_energy_eV": {"covered": {"rev-vdW-DF2": -1.13, "r²SCAN+rVV10": -1.2, "optB88-vdW": -1.21, "RPBE": 1.23, "range": "2.44 eV, 205% of their mean size (0.08 eV without RPBE)", "signs": "differ, but only by RPBE's"}, "clean": {"rev-vdW-DF2": -3.05, "r²SCAN+rVV10": -3.36, "optB88-vdW": -2.93, "RPBE": -1.37}}, "rise_from_the_clean_face_eV": {"rev-vdW-DF2": 1.92, "r²SCAN+rVV10": 2.17, "optB88-vdW": 1.72, "RPBE": 2.59, "range": "0.87 eV, 41% of their mean size (0.45 eV without RPBE)", "signs": "agree"}, "entrance": "PET-MAD pressed the molecule through the layer onto the slab and lifted it off in several ways, and DFT relaxed only the highest point of the lowest one or two, with the height of its centre held and springs that keep its bonds from stretching far, which can raise it. A point whose layer then moved by over 0.8 Å is passed over, so the easiest way in may be lower. It lay 4.1 Å from the slab, and at -0.32 eV against the free molecule in rev-vdW-DF2. So no clear barrier over the gas was seen, but the potential may hide one further in. The layer moved by up to 0.3 Å in that relaxation, so a point further in may lie higher.", "in_rev-vdW-DF2": {"bonded": "Ni to 2 Ni and 1 Si; C to 1 Ni (×3); Ni to a spectator's I", "bonded_on_the_clean_face": "Ni to 3 Ni and 2 Si; C to 1 Ni (×4); C to 2 Ni; H to 1 Ni", "bonds_to_the_slab_Å": {"Ni1–Si(s)": [2.34], "Ni1–Ni(s)": [2.69, 2.73], "C2–Ni(s)": [2.02], "C10–Ni(s)": [2.03], "C13–Ni(s)": [2.16]}, "own_bonds_Å": {"Ni1–C5": 2.22, "C2–C5": 1.43, "Ni1–C7": 2.07, "C5–C7": 1.4, "C10–C13": 1.41, "Ni1–C15": 2.02, "C13–C15": 1.43}, "bader_charge_e": -0.03, "bader_charges_e": {"Ni1": 0.29, "C2": -0.15, "C5": -0.08, "C7": -0.1, "C10": -0.14, "C13": -0.1, "C15": -0.1}, "work_function_eV": {"the_layer_alone": 5.03, "with_it": 4.59}, "wavenumbers_cm-1": "67 104 113 121 128 139 171 196 226 298 309 363 386 401 417 478 486 692 709 724 767 858 883 912 923 955 973 977 991 1011 1019 1198 1212 1233 1246 1359 1366 1418 1431 1468 1494 2979 3002 3011 3032 3041 3060 3081 3094 3129 3134", "to_the_nearest_spectators_Å": ["Ni1–I(l) 2.65", "H4–I(l) 2.52", "H6–I(l) 2.63"], "structure_Å": "Ni1 0.00 0.00 1.51; C2 3.04 -0.26 1.49; H3 3.97 0.32 1.50; H4 3.21 -1.33 1.61; C5 2.03 0.28 2.35; H6 2.06 1.36 2.52; C7 1.17 -0.47 3.15; H8 0.73 0.02 4.02; H9 1.31 -1.55 3.23; C10 -3.37 0.34 1.82; H11 -4.41 0.11 1.60; H12 -3.20 1.27 2.37; C13 -2.47 -0.73 1.97; H14 -2.76 -1.71 1.58; C15 -1.33 -0.74 2.84; H16 -1.01 -1.74 3.14; H17 -1.38 -0.04 3.67; Si(s) -0.02 0.03 -0.83; Ni(s) 0.43 -2.18 0.00; Ni(s) -2.30 0.32 0.09; Ni(s) 2.23 -0.22 -0.36; I(l) -0.42 2.54 2.14; I(l) 5.01 -3.06 1.95; I(l) 3.31 3.52 1.69"}, "notes": ["Ni(CH2CHCH2)2* is bound differently on the clean face (Ni to 3 Ni and 2 Si; C to 1 Ni (×4); C to 2 Ni; H to 1 Ni), so the two faces' values are of unlike states."], "run_times": ["a search for a fragment's layers with the learned potential PET-MAD (82 atoms): 1,012 s on 16 vCPUs (AMD EPYC).", "anneals by molecular dynamics, and relaxations with a learned potential, and not DFT (77 atoms): 121 s on one shared H100.", "relaxations with a learned potential, and not DFT, 2 runs (77 to 94 atoms): 2 s each on one shared H100.", "rev-vdW-DF2 relaxation of a slab in our DFT code, 12 runs (77 to 94 atoms): 70 to 792 s each on 16 vCPUs (AMD EPYC, Intel Xeon).", "rev-vdW-DF2 single point on a slab in our DFT code, with a search for lower electronic states, 6 runs (77 to 94 atoms): 26 to 701 s each on 16 vCPUs (AMD EPYC, Intel Xeon).", "a search for a fragment's poses with the learned potential PET-MAD (89 atoms): 1,311 s on 16 vCPUs (AMD EPYC).", "a search for a fragment's poses among spectators with the learned potential PET-MAD (94 atoms): 1,423 s on 16 vCPUs (Intel Xeon).", "a search for spectators' places around a held fragment with the learned potential PET-MAD (94 atoms): 130 s on 16 vCPUs (Intel Xeon).", "r²SCAN+rVV10 single point on a slab in our DFT code, with a search for lower electronic states, 3 runs (77 to 94 atoms): 138 to 239 s each on 16 vCPUs (AMD EPYC, Intel Xeon).", "optB88-vdW single point on a slab in our DFT code, with a search for lower electronic states, 3 runs (77 to 94 atoms): 50 to 173 s each on 16 vCPUs (AMD EPYC, Intel Xeon).", "RPBE single point on a slab in our DFT code, with a search for lower electronic states, 3 runs (77 to 94 atoms): 48 to 135 s each on 16 vCPUs (AMD EPYC, Intel Xeon).", "rev-vdW-DF2 force constants of an adsorbate by finite differences in our DFT code, 3 runs (94 atoms): 882 to 1,384 s each on 16 vCPUs (Intel Xeon).", "rev-vdW-DF2 relaxation with a molecule's height held in our DFT code, with the learned potential PET-MAD choosing the steps, 2 runs (94 atoms): 350 to 437 s each on 16 vCPUs (Intel Xeon)."]}